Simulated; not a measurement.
{"formula": "Ta4Ge2C", "space_group": "Pbam", "property": "orbital make-up of the electronic states", "method": {"name": "r²SCAN, with Löwdin's projections of the states", "program": "our DFT code", "known_error": "In our tests on 61 crystals, our DFT code and VASP agreed within 0.05 eV on a centre and 1 point on a share nine times in ten, but another choice of orbitals often changes a share by 10 to 60% of itself, and typically moves a centre by 0.1 eV, or by 0.3 for an early metal's d and 0.7 for a metal's p."}, "notes": ["Our DFT code projects the states on free atoms' orbitals, made orthogonal by Löwdin's method, and our own script averages over energy, so counts and shares are approximate.", "A shell's centre is the mean energy of the middle 80% of its filled states, over all its element's atoms, and its marks are the means around their 10% and 90% points. Its count includes its share of the bonds, so a formally empty shell has one too.", "Energies are from the Fermi level, and states are counted down to −17 eV. A shell may have gaps between its marks, so its centre is a mean and needn't be a level. Weight in a distant band can pull a mark far out, and the centre too.", "Densities of states are of both spins, and are converged to about 5%, except beside narrow peaks and in dips. Those at the Fermi level are averaged over about 0.1 eV, so beside a steep edge they take in its tail.", "The rest of the states lies in shells that aren't named, such as most elements' outer s, or in no orbital, as between the atoms. Most metals' empty p shells aren't projected on, so their neighbours' counts and shares take in part of that weight.", "These states are calculated without spin–orbit coupling, which would split Ta 5d."], "structure": {"cell": {"a": 6.895, "b": 9.8, "c": 3.241}, "sites": [["Ta", "4g", 0.1866, 0.0755, 0], ["Ta", "4h", 0.1339, 0.7994, 0.5], ["Ge", "4g", 0.0717, 0.3588, 0], ["C", "2b", 0, 0, 0.5]], "relaxed_in": "r²SCAN", "starting_structure": "a calculated one from the Alexandria database"}, "values": {"filled_shells": {"Ta 5d": {"electrons_per_atom": 4.0, "centre_eV": -2.86, "lower_mark_eV": -7.3, "upper_mark_eV": -0.7}, "Ge 4s": {"electrons_per_atom": 1.3, "centre_eV": -9.55, "lower_mark_eV": -11.0, "upper_mark_eV": -5.4}, "Ge 4p": {"electrons_per_atom": 2.9, "centre_eV": -3.71, "lower_mark_eV": -6.7, "upper_mark_eV": -1.7}, "C 2p": {"electrons_per_atom": 3.3, "centre_eV": -4.92, "lower_mark_eV": -6.5, "upper_mark_eV": -2.9}}, "states_at_the_fermi_level_per_eV_per_atom": 0.37, "mean_states_per_eV_per_atom_in_ranges_from_the_fermi_level": {"−1.5 to 0 eV": 0.52, "−0.3 to 0 eV": 0.35, "0 to 0.3 eV": 0.34, "0 to 1.5 eV": 0.43}, "shares_at_the_fermi_level_percent": {"Ta 5d": 83, "Ge 4p": 9, "C 2p": 2, "Ge 4s": 1, "the rest": 6}, "states_at_the_fermi_level_per_eV_per_atom_of_its_element": {"Ta 5d": 0.53, "Ge 4s": 0.009, "Ge 4p": 0.11, "C 2p": 0.052}}, "ground_state": {"method": "r²SCAN", "program": "our DFT code", "energy_above_hull_meV_per_atom": 55, "magnetic_order": "none"}, "notes_on_the_results": {"notes": ["Within 1.5 eV of the Fermi level the density of states, per eV and atom and averaged over about 0.1 eV, is highest (0.87) at −0.95 eV. Within 1.5 eV of the Fermi level it is lowest (0.33) at +0.20 eV."]}, "run_times": {"this_property": ["Our DFT code, r²SCAN single point with density of states (14 atoms, 220 k-points, 1,400-point k-mesh for the density of states): 34 s on 16 vCPUs (AMD EPYC)."]}}